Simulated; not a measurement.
{"formula": "Mg2Cd2TeSe3", "space_group": "C2", "property": "point defect", "of": {"defect": "In on Cd's site"}, "method": {"name": "DD-RSH-CAM supercell at one k-point, with the atoms held where r²SCAN+rVV10 left them after a search in PBEsol, and corrected for its size", "program": "VASP 6.6.1, with our DFT code for the band gap and the permittivities, and pydefect 0.10.1 for the correction", "known_error": "Seventeen donors' levels were 0.19 eV from measured ones on average, but the six deeper than 0.1 eV were 0.4 off and the worst 1.7."}, "notes": ["Charges from +1 to −1 were calculated, in a supercell of 48 atoms whose images lie 11.5 Å apart. There, at one mean-value k-point, away from Γ, VASP relaxed twelve defect structures with PBEsol, and then, with r²SCAN+rVV10, the best at each charge that the defect held. A relaxation stops, often at its first step in the second functional, once it is predicted to gain under 4 meV more in the first or 8 meV in the second, and that gain is counted. One that runs out of steps may have up to 50 meV left. The size correction (after Kumagai and Oba) uses a static permittivity of 8.2 to 8.3 by axis.", "VASP then ran DD-RSH-CAM on four of the defect's structures and on the perfect cell, with the atoms held. Those are the states that were stable in r²SCAN or might become so, and the hybrid hasn't tested any other charge. The valence-band top is the perfect cell's highest level, moved by r²SCAN's step from its k-point to the true top, and the gap of 3.0 eV is DD-RSH-CAM's by our DFT code. These values leave out spin–orbit coupling, which narrows the ground state's gap by 0.15 eV. DD-RSH-CAM's share of exact exchange falls from 100% at short range to 18% at long range, which is the inverse of the crystal's electronic permittivity, and is half way between at 0.4 Å.", "Only the nearest neighbours are listed, so longer bonds may be left out.", "The remaining notes are on the crystal's structure and ground state.", "The gap in r²SCAN+rVV10 is typically 20 to 30% too narrow, by our tests.", "With spin–orbit coupling a gap in r²SCAN+rVV10 is usually too narrow, so it needn't be nearer the real one than the gap without."], "caution": "Some of these results are doubtful; see the notes after them.", "structure": {"cell": {"a": 13.672, "b": 6.128, "c": 6.129, "beta": 116.44}, "sites": [["Mg", "4c", 0.132, 0, 0.3975], ["Cd", "4c", 0.128, 0.4753, 0.8691], ["Te", "2a", 0, 0.7496, 0], ["Se", "2b", 0, 0.2245, 0.5], ["Se", "4c", 0.25, 0.2359, 0.2595]], "relaxed_in": "r²SCAN+rVV10", "starting_structure": "a calculated one from the Open Quantum Materials Database"}, "values": {"host_band_gap_eV": 3.01, "stable_charges": null, "transition_levels": [{"charges": "+1/-1", "above_valence_band_eV": null, "below_conduction_band_eV": null}]}, "ground_state": {"method": "r²SCAN+rVV10", "program": "our DFT code", "energy_above_hull_meV_per_atom": 49, "magnetic_order": "none"}, "notes_on_the_results": {"notes": ["As the Fermi level rises through the gap, the defect's charge seems to go from +1 to −1. (+1/−1) isn't settled: at a charge of 0, the study in r²SCAN, with self-interaction taken out, traps its electron, and the hybrid binds it less than that study does, and by under 0.6 eV if at all, on a structure from that study. Whatever that state's energy, the charges +1 and −1 cross 2.76 eV above the valence-band top and 0.25 eV below the conduction-band bottom, so the donor level is at least that deep. The charge of −1 may not be stable at all, since the state at a charge of 0 may lie lower.", "Counting from the valence-band top, the study from r²SCAN+rVV10's energies, in HSE06's gap of 2.4 eV, has (+1/0) at 2.01 eV. That puts (+1/0) 0.38 eV below HSE06's conduction-band bottom. That study's energy at a charge of 0 isn't plain r²SCAN's, whose self-interaction tends to spread a carrier. The trapped electron's energy is taken from its orbital, as calculated in the same structure without that carrier. Not all of that study's levels are settled.", "At a charge of +1, it has 3 Se at 2.61 Å and 1 Te at 2.74 Å, where Cd had 3 Se at 2.66 Å and 1 Te at 2.79 Å. At a charge of −1, it has 3 Se at 2.92 Å, 1 Mg at 3.21 Å, 1 Te at 3.21 Å and 1 Cd at 3.54 Å, where Cd had 3 Se at 2.66 Å and 1 Te at 2.79 Å, and lies 0.9 Å off the site.", "With self-interaction taken out, the study in r²SCAN traps an electron 0.38 eV from the conduction-band bottom, at a charge of 0. Methods can differ by half an eV or more on such a carrier, even on one structure.", "These further numbers aren't settled. A state at a charge of 0 isn't counted, since a carrier is bound less than in r²SCAN with its self-interaction taken out. If it is counted, then by DD-RSH-CAM's own states, at +1, 0 and −1, the metastable (+1/0) lies 0.23 eV below the conduction-band bottom.", "No starting structure put a second electron into the first one's distortion, so a state with two may lie lower than any here, which would deepen its level or add one."]}, "run_times": {"this_property": ["Our DFT code, r²SCAN DFPT permittivity and Born charges with their ground state (8 atoms, 72 k-points, 7×7×7 k-mesh for the density and further k-points of its own for the field's response): 96 s on 16 vCPUs (Intel Xeon).", "Our DFT code, RPA@r²SCAN dielectric matrix at one q-point with its ground state (8 atoms, 4 k-points, 959 empty bands, 150 eV screening cutoff): 26 s on 16 vCPUs (AMD EPYC).", "Our DFT code, DD-RSH-CAM single point (8 atoms, 48 k-points): 77 s on 16 vCPUs (Intel Xeon 6975P-C).", "Our DFT code, r²SCAN single point, 2 runs (8 atoms): 8 s (36 k-points) and 30 s (200 k-points) on 4 vCPUs.", "Our DFT code, r²SCAN single point with band energies (8 atoms, 36 k-points, bands at 106 k-points): 9 s on 16 vCPUs (AMD EPYC).", "Our DFT code, r²SCAN single point with band energies, 2 runs (8 atoms): 8 s (75 k-points, bands at 4 k-points) and 13 s (36 k-points, bands at 5 k-points) on 4 vCPUs.", "Our DFT code, HSE06 single point (8 atoms, 48 k-points): 44 s on 16 vCPUs (AMD EPYC).", "Our DFT code, r²SCAN DFPT Γ-point phonons, permittivity and Born charges with their ground state (8 atoms, 72 k-points, 7×7×7 k-mesh for the density and further k-points of its own for the field's response): 2.6 min on 16 vCPUs (AMD EPYC).", "pydefect, finite-size charge corrections, 19 runs: 2 to 4 s each on 4 vCPUs (AMD EPYC), summing to 58 s.", "Its runs, timed or not, include those on the perfect crystal, and the semilocal search for the defect's structures."]}}